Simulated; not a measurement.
{"step": "WO2I2* → WO2I* + I*", "face": "W(110)", "about": "Part of a network of reactions for the thermal atomic layer deposition of W on itself. The slab was cut from the crystal at rev-vdW-DF2's lattice (a = 3.172 Å), and is 6.7 Å thick, with its lowest 50% of atoms held. In rev-vdW-DF2's tests of this slab with Cl, CO and an adatom, a finer k-mesh than the energies' moved an energy of adsorption by up to 0.04 eV (2.1%), a wider cell (where the site was the same) by 0.010 eV (0.5%), and more held layers by 0.02 eV (0.8%), where the percentages are of those energies' mean size.", "method": "Plane-wave PAW DFT in our DFT code. rev-vdW-DF2 made the structures and vibrations, from starts that learned potentials proposed, and r²SCAN+rVV10, optB88-vdW and RPBE are single points on those structures. optB88-vdW is close kin to rev-vdW-DF2, so their agreement shows little, and RPBE has no dispersion, so it binds large fragments too weakly. A star marks what is adsorbed. Each fragment is alone in its cell on a clean face, where a film that grows is crowded and rough. Energies are electronic, with no zero-point energy unless they say so. The slab is W64, with its lowest 32 atoms held, in a cell of 1.14 nm² by 22.5 Å, with a dipole correction. Its k-mesh is 3×3 for structures and 3×3 for energies, which are extrapolated from a Gaussian smearing of 0.2 eV. Each energy had a search for lower electronic states. rev-vdW-DF2's also tested for a magnet, and the other methods have spin only where it found one. Wavenumbers are with the slab held still, so by the reduced mass the stretch of a bond to one of its atoms is too low, by up to about half where that atom is much the lighter. Reactants and products are each at their lowest found, and apart, from runs that aren't among those timed here. Free molecules and solids were relaxed in rev-vdW-DF2 too, in cells and meshes of their own, and each method has one cutoff for them and the slab. Atoms count as bonded within 1.22 times the sum of their covalent radii plus 0.1 Å, and hollows of different stacking aren't told apart.", "search": "The learned potential PET-MAD began 18 scans and 40 guesses with the bonds half made, and refined the lowest, which it also tried at 24 other places. Another learned potential climbed from 32 copies of the lowest tops. DFT tried 3 of the lowest paths, and a lower one may exist. Moves between sites and conformers are taken to be faster than the step. One calculator jumped between all these structures, which is the likely cause of any warning on its trajectory's energy.", "known_errors": ["Against 15 barriers of small molecules on Ru, Rh, Ir and NiAl, derived from measurements (three are those of functionals that match molecular beams, one of them RPBE), the mean absolute error was 0.41 eV (46% of the mean size) in rev-vdW-DF2, 0.50 (55%) in r²SCAN+rVV10, 0.35 (39%) in optB88-vdW and 0.16 (18%) in RPBE. On average rev-vdW-DF2 put the 7 from the gas 0.56 eV (77%) too low, the 5 splittings on the surface 0.29 eV (31%) too low and the 3 recombinations 0.28 eV (22%) too high. In rev-vdW-DF2, 29 differences between them of over 0.2 eV (0.87 on average) were 58% off, and 86% had the right sign. So rev-vdW-DF2 missed our pass mark (0.2 eV and 25%, with differences under 50% off and 85% right in sign). RPBE met it. Trends between faces are barely tested. No measured case had a halogen, a precursor or a large ligand, or was on Mo or a silicide.", "In all 26 whole reactions that were checked against tabulated enthalpies (of metal halides, carbonyls and RuO₄), all four methods put the way from the gaseous precursor to the film too far uphill, by a mean 1.6 to 1.9 eV a molecule (47% to 57% of the mean size). Their spread doesn't show this error, and how it's shared among the steps is unknown.", "A random 162 steps were searched again on PET-MAD alone, about three times as hard and from another seed. In rev-vdW-DF2 its top was over 0.1 eV lower (about 14% of a typical barrier) in 24, and that much higher in 11. Only 10 of the lower ones were converged saddles that lead to the products, and those were at most 0.5 eV lower.", "As a test of the program alone, VASP made r²SCAN+rVV10 single points on the same structures for 1099 steps of smaller fragments without spin. Its barriers differed from our DFT code's by a mean 0.004 eV (0.6% of their mean size), and by at most 0.03."], "outcome": "The top is a saddle that was converged on DFT's forces, with a negative curvature along its mode. DFT relaxations from its two sides gave the structures before and after it. Those could stop at 0.05 eV/Å, so either may be a shelf and no true minimum.", "top_above_the_reactants_eV": {"rev-vdW-DF2": 0.18, "r²SCAN+rVV10": 0.18, "optB88-vdW": 0.19, "RPBE": 0.21, "range": "0.03 eV, 16% of their mean size (0.01 eV without RPBE)"}, "top_above_the_free_molecule_eV": {"rev-vdW-DF2": -5.24, "r²SCAN+rVV10": -5.86, "optB88-vdW": -5.09, "RPBE": -3.28, "range": "2.58 eV, 53% of their mean size (0.77 eV without RPBE)", "signs": "agree"}, "reaction_energy_eV": {"rev-vdW-DF2": -0.01, "r²SCAN+rVV10": -0.05, "optB88-vdW": 0.01, "RPBE": 0.01, "range": "0.06 eV, of values near zero (0.06 eV without RPBE)", "signs": "too near zero to tell"}, "rates": {"about": "By transition-state theory, at kT/h over the highest in free energy of the top and the two sides, with no tunnelling, diffusion or count of equivalent paths. Where two fragments meet, a constant is per site, and is to be multiplied by both coverages. The adsorbate's atoms vibrate harmonically on a rigid slab, with imaginary modes and those under 50 cm⁻¹ raised to that, which understates the entropy of what is loosely bound.", "°C": [200, 300, 400], "forward": {"rev-vdW-DF2_zero_point_change_to_the_top_eV": -0.01, "rev-vdW-DF2_prefactor_over_the_top_at_300_°C_per_s": "2.5e+12", "log10_rate_constant_per_s": {"rev-vdW-DF2": [10.6, 10.9, 11.2], "r²SCAN+rVV10": [10.5, 10.9, 11.1], "optB88-vdW": [10.4, 10.8, 11.0], "RPBE": [10.2, 10.6, 10.9], "range": [0.4, 0.3, 0.3], "range_without_RPBE": [0.2, 0.1, 0.2]}}, "backward": {"rev-vdW-DF2_zero_point_change_to_the_top_eV": 0.01, "rev-vdW-DF2_prefactor_over_the_top_at_300_°C_per_s": "1.5e+12", "log10_rate_constant_per_s": {"rev-vdW-DF2": [10.1, 10.5, 10.7], "r²SCAN+rVV10": [9.6, 10.0, 10.3], "optB88-vdW": [10.2, 10.5, 10.7], "RPBE": [10.0, 10.4, 10.7], "range": [0.6, 0.5, 0.4], "range_without_RPBE": [0.6, 0.5, 0.4]}}, "from_the_gas": {"about": "Of an ideal gas that is trapped at every collision, and then either leaves or takes this step, on 15 sites a nm².", "collisions_per_site_and_s_at_10_Pa": [3700.0, 3400.0, 3100.0], "log10_chance_per_collision": {"rev-vdW-DF2": [0.0, 0.0, 0.0], "r²SCAN+rVV10": [0.0, 0.0, 0.0], "optB88-vdW": [0.0, 0.0, 0.0], "RPBE": [0.0, 0.0, 0.0], "range": [0.0, 0.0, 0.0], "range_without_RPBE": [0.0, 0.0, 0.0]}}}, "in_rev-vdW-DF2": {"apart": {"WO2I2*": "W to 4 W; I to 1 W; I to 3 W; O to 1 W (×2)", "WO2I*": "W to 4 W; I to 2 W; O to 1 W; O to 2 W", "I*": "I to 3 W"}, "along_the_path": {"before": {"eV_against_the_top_on_the_structures_mesh": -0.17, "parting_W1–I2_Å": 2.82, "bonded": "W to 4 W; I to 1 W; I to 3 W; O to 1 W (×2)"}, "top": {"eV_against_the_top_on_the_structures_mesh": 0.0, "parting_W1–I2_Å": 3.43, "bonded": "W to 4 W; I to 3 W (×2); O to 1 W (×2)"}, "after": {"eV_against_the_top_on_the_structures_mesh": -0.11, "parting_W1–I2_Å": 4.2, "bonded": "W to 4 W; I to 3 W (×2); O to 1 W (×2)"}}, "at_the_top": {"bonds_to_the_slab_Å": {"W1–W(s)": [2.62, 2.68, 2.85, 3.13], "I2–W(s)": [2.78, 3.06, 3.38], "I3–W(s)": [2.87, 2.94, 3.01], "O4–W(s)": [2.05], "O5–W(s)": [2.0]}, "own_bonds_Å": {"W1–I3": 3.15, "W1–O4": 1.83, "W1–O5": 1.87}, "bader_charge_e": -1.57, "bader_charges_e": {"W1": 1.17, "I2": -0.39, "I3": -0.35, "O4": -0.99, "O5": -1.0}, "work_function_eV": {"clean": 5.02, "with_it": 4.55}, "d_band_centre_of_the_bonded_atoms_when_clean_eV": 0.0, "largest_move_of_a_slab_atom_Å": 0.21, "wavenumbers_cm-1": "43i 36 59 69 74 92 113 122 164 185 267 386 438 668 696", "structure_Å": "W1 0.00 0.00 2.09; I2 -2.85 1.85 2.55; I3 -1.32 -2.84 2.41; O4 1.50 -1.05 2.20; O5 0.77 1.71 2.15; W(s) -1.01 -1.13 -0.04; W(s) -1.83 1.44 -0.01; W(s) 1.80 -1.11 0.17; W(s) 0.92 1.62 0.16; W(s) -4.60 1.51 0.05; W(s) -2.78 4.08 0.01; W(s) -2.80 -3.67 0.02; W(s) 0.00 -3.73 0.03"}}, "notes": ["No barrier was sought between the gas and its adsorbed state."], "run_times": ["a search for a fragment's poses with the learned potential PET-MAD (69 atoms): 310 s on 16 vCPUs (AMD EPYC).", "a search for a step's saddles with the learned potential PET-MAD (69 atoms): 694 s on 16 vCPUs (AMD EPYC).", "rev-vdW-DF2 search for a saddle and its ends in our DFT code, with the learned potential PET-MAD choosing the steps (69 atoms): 2,638 s on 16 vCPUs (Intel Xeon).", "rev-vdW-DF2 relaxation of a slab in our DFT code (64 atoms): 78 s on 16 vCPUs (Intel Xeon).", "rev-vdW-DF2 single point on a slab in our DFT code, with a search for lower electronic states, 3 runs (64 to 69 atoms): 35 to 405 s each on 16 vCPUs (AMD EPYC).", "r²SCAN+rVV10 single point on a slab in our DFT code, with a search for lower electronic states, 2 runs (64 to 69 atoms): 123 to 196 s each on 16 vCPUs (AMD EPYC, Intel Xeon).", "optB88-vdW single point on a slab in our DFT code, with a search for lower electronic states, 2 runs (64 to 69 atoms): 42 to 75 s each on 16 vCPUs (AMD EPYC).", "RPBE single point on a slab in our DFT code, with a search for lower electronic states, 2 runs (64 to 69 atoms): 36 to 60 s each on 16 vCPUs (AMD EPYC).", "searches for saddles and their ends with a learned potential, and not DFT (69 atoms): 23 s on one shared H100.", "rev-vdW-DF2 force constants of an adsorbate by finite differences in our DFT code (69 atoms): 2,300 s on 16 vCPUs (Intel Xeon)."]}